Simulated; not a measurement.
{"formula": "La6PtGa2", "space_group": "P-62m", "property": "plasma frequency and Fermi velocity", "method": {"name": "r²SCAN", "program": "The DFT code and BoltzTraP2 26.3.1", "known_error": "In our tests on 28 metals, its plasma frequencies missed the measured ones by 13% in the median and were mostly too high, most of all in the magnets Fe and FeSn, at 1.7 and 2.6 times the measured."}, "notes": ["BoltzTraP2 interpolated the bands from 209 irreducible k-points. The sums over the Fermi surface are at 300 K, without spin–orbit coupling. The plasma frequency is Drude's, unscreened. All electrons are taken to have one mean free path λ, which isn't calculated. Correlations that make electrons heavier are left out."], "values": {"plasma_frequency_eV": 1.72, "rms_fermi_velocity_1e5_m_per_s": 2.3, "resistivity_times_mean_free_path_1e-16_ohm_m2": 42.9, "lowest_plasma_frequency_eV": 1.7, "highest_plasma_frequency_eV": 1.73, "resistivity_times_mean_free_path_along_best_axis_1e-16_ohm_m2": 41.2, "resistivity_times_mean_free_path_along_worst_axis_1e-16_ohm_m2": 46.8}, "structure": {"cell": {"a": 8.167, "c": 4.614}, "sites": [["La", "3f", 0.4248, 0, 0], ["La", "3g", 0.7512, 0, 0.5], ["Pt", "1a", 0, 0, 0], ["Ga", "2d", "1/3", "2/3", 0.5]], "relaxed_in": "r²SCAN", "starting_structure": "a calculated one from the Alexandria database"}, "ground_state": {"method": "r²SCAN", "program": "dft", "energy_above_hull_meV_per_atom": 31, "magnetic_order": "none"}, "notes_on_the_results": {"notes": ["The plasma frequency is 1.73 eV in the ab plane and 1.70 along c, with a root mean square of 1.72. On their own k-mesh, these sums have 0.63 states per eV and atom at the Fermi level.", "The resistivity times λ is 41.2 × 10⁻¹⁶ Ω m² in the ab plane and 46.8 along c, with a harmonic mean of 42.9."]}, "run_times": {"this_property": ["r²SCAN single point with band energies (9 atoms, 225 k-points, bands at 42 k-points): 25 s on 4 vCPUs (AMD EPYC).", "r²SCAN single point with band energies, 4 runs (9 atoms, 225 k-points): from 17 s (bands at 80 k-points) to 35 s (bands at 320 k-points) on 16 vCPUs (AMD EPYC), summing to 1.8 min.", "BoltzTraP2, band interpolation and Boltzmann transport, 3 runs (9 atoms, 9 bands): from 3 s (42 irreducible k-points) to 4 s (80 irreducible k-points) on 4 vCPUs (Intel Xeon), summing to 10 s.", "Together these used 31 vCPU-minutes."]}}